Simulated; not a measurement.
{"formula": "LiAlGe", "space_group": "F-43m", "property": "point defect", "of": {"defect": "Al on Ge's site"}, "method": {"name": "r²SCAN supercell at one k-point, searched from several starting structures in PBEsol, corrected for its size, and set against HSE06's band edges", "program": "VASP 6.6.1, with our DFT code for the band edges and the permittivity, and pydefect 0.10.1 for the correction"}, "notes": ["Only the nearest neighbours are listed, so longer bonds may be left out."], "caution": "Some of these results are doubtful; see the notes after them.", "values": {"host_band_gap_eV": 0.42, "stable_charges": [0, -1], "transition_levels": [{"charges": "0/-1", "above_valence_band_eV": 0.02, "below_conduction_band_eV": 0.4, "kind": "shallow acceptor"}], "formation_energy_with_fermi_level_at_valence_band_top_eV": {"0": 0.94, "-1": 0.95}, "formation_energy_with_fermi_level_in_mid_gap_eV": 0.75, "growth_for_these_energies": {"favours_the_defect": "most", "chemical_potentials_from_elements_at_0_K_eV": {"Al": 0.0, "Ge": -0.69}, "in_equilibrium_with": ["elemental Al", "solid LiAl from the Materials Project"]}, "opposite_growth": {"chemical_potentials_from_elements_at_0_K_eV": {"Al": -0.47, "Ge": 0.0}, "in_equilibrium_with": ["elemental Ge", "solid LiGe from the Materials Project"], "adds_to_formation_energy_eV": 1.16}}, "structure": {"cell": {"a": 5.968}, "sites": [["Li", "4a", 0, 0, 0], ["Al", "4b", 0.5, 0.5, 0.5], ["Ge", "4c", 0.25, 0.25, 0.25]], "relaxed_in": "r²SCAN", "starting_structure": "a measured one from the Crystallography Open Database"}, "ground_state": {"method": "r²SCAN", "program": "our DFT code", "energy_above_hull_meV_per_atom": 0, "magnetic_order": "none"}, "notes_on_the_results": {"notes": ["Charges from +3 to −1 were calculated, in a supercell of 48 atoms whose images lie 10.3 Å apart. There, at one mean-value k-point, away from Γ, VASP relaxed 14 defect structures with PBEsol, and then, with r²SCAN, the best at each charge that the defect held. A relaxation stops, often at its first step in the second functional, once it is predicted to gain under 4 meV more in the first or 8 meV in the second, and that gain is counted. One that runs out of steps may have up to 50 meV left. The size correction (after Kumagai and Oba) uses a static permittivity of 16.9.", "Aligned by the mean electrostatic potential, HSE06's valence-band top lies 0.14 eV below r²SCAN's, and its conduction-band bottom level with r²SCAN's, whose gap is 0.28 eV with the supercell's settings. Unless it is said below, a deep level stays put while those edges move, so its depth changes by that edge's shift.", "The level (0/−1) is shallow: no deeper state of its hole was found by a search that began in PBEsol, and a hydrogen-like model with a calculated band mass of 0.41 free-electron masses binds it by roughly 0.02 eV.", "At a charge of −1, it has 4 Al at 2.58 Å and 4 Li at 2.59 Å, where Ge had 4 Li at 2.58 Å and 4 Al at 2.58 Å.", "With the Fermi level at the valence-band top, the formation energy is 4.07 eV at a charge of +3, 2.94 eV at +2 and 2.03 eV at +1. By these runs those charges are never stable, and in a larger cell the defect may not keep them.", "The remaining notes are on the crystal's structure and ground state.", "Learned potentials relaxed some other structures of this formula and put them higher, and DFT didn't calculate them, so one may still be lower.", "In r²SCAN, a gap as narrow as this crystal's is often half the real one, or less."], "on_the_method": {"known_error": "This sort of defect wasn't checked systematically, but donors' levels deeper than 0.1 eV were 0.4 eV from measured ones on average, and anion vacancies' 0.6 eV; formation energies were 0.5 eV off for Schottky and Frenkel pairs, nearly all in halides, and a like calculation of neutral oxygen vacancies was 0.8 eV off."}}, "run_times": {"this_property": ["Our DFT code, r²SCAN single point (3 atoms, 6×6×6 k-mesh): 4 s on 4 vCPUs (AMD EPYC).", "Our DFT code, HSE06 single point with band energies (3 atoms, 7×7×7 k-mesh, bands at 2 k-points): 19 s on 16 vCPUs (AMD EPYC).", "Our DFT code, r²SCAN single point with band energies (3 atoms, 7×7×7 k-mesh, bands at 4 k-points): 5 s on 4 vCPUs (AMD EPYC).", "Our DFT code, r²SCAN DFPT Γ-point phonons, permittivity and Born charges with their ground state (3 atoms, 7×7×7 k-mesh, 10×10×10 k-mesh for the density and further k-points of its own for the field's response): 20 s on 4 vCPUs (AMD EPYC).", "pydefect, finite-size charge corrections, 16 runs: 2 to 3 s each on 4 vCPUs (AMD EPYC), summing to 39 s.", "Its runs, timed or not, include those on the perfect crystal, and any on an element, but not those behind its hull of competing phases."]}}